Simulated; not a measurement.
{"formula": "BaNiF6", "space_group": "R-3m", "property": "band gap under pressure", "method": {"name": "r²SCAN+U (U = 2.4 eV on Ni), from cells of slightly less and more volume with the shape and atoms relaxed, at 0 K", "program": "dft", "known_error": "In our tests of r²SCAN on nine mostly stiff crystals without moments, the gap's dE/d ln V was on average 1.0 eV from the measured one and its dE/dP 7 meV per GPa, though a soft crystal's error per GPa can be many times that."}, "notes": ["The remaining notes are on the crystal's structure and ground state.", "In a compound of low-spin Fe, Co or Ni without moments, the gap in r²SCAN+U can be too wide as well as too narrow."], "caution": "Some of these results are doubtful; see the notes after them.", "values": {"gap_slope_with_pressure_meV_per_GPa": -4.2, "gap_slope_with_log_volume_eV": 0.24, "least_direct_gap_slope_with_log_volume_eV": 0.24, "hydrostatic_bulk_modulus_GPa": 58.4}, "structure": {"cell": {"a": 7.32, "c": 6.965}, "sites": [["Ba", "3a", 0, 0, 0], ["Ni", "3b", 0, 0, 0.5], ["F", "18h", 0.1126, 0.8874, 0.6517]], "relaxed_in": "r²SCAN+U (U = 2.4 eV on Ni)", "starting_structure": "a calculated one from the Materials Project"}, "ground_state": {"method": "r²SCAN+U", "program": "dft", "energy_above_hull_meV_per_atom": 0, "band_gap_eV": 2.4, "magnetic_order": "none"}, "notes_on_the_results": {"notes": ["With 2% less and more volume (steps of 0.02 in ln V), and the shape and atoms relaxed, the pressure changes by +1.25 and −1.09 GPa, which is a bulk modulus of 58.4 GPa. Each 1% of volume changes a by 0.37% and c by 0.26%.", "The r²SCAN+U gap changes by −4 meV when squeezed and by +6 meV when stretched, so dE/d ln V is 0.24 eV and dE/dP is −4.2 meV per GPa.", "The gap stays direct, so the least direct gap has nearly the same slope.", "A slope of under 1 eV in the volume is within the method's error, so even its sign is unsure.", "The remaining notes are on the crystal's structure and ground state.", "Learned potentials relaxed some other structures of this formula and put them higher, and DFT didn't calculate them, so one may still be lower."]}, "run_times": {"this_property": ["r²SCAN+U relaxation in a fixed cell, 7 runs (8 atoms, 325 k-points): from 11 s (1 step) to 22 s (4 steps) on 4 vCPUs (AMD EPYC), summing to 1.9 min.", "r²SCAN+U single point with band energies, 3 runs (8 atoms, 325 k-points, bands at 28 k-points): 8 s each on 4 vCPUs (AMD EPYC), summing to 24 s.", "Together these used 9.1 vCPU-minutes."]}}